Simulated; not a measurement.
{"guest": "Mg", "face": "TiSi(210)", "about": "Mg in place of Si, from the face inwards. That bears on whether it gathers at the face of a growing film of TiSi, or is buried in it. The face was cut from the crystal with a = 6.52, b = 3.63, c = 4.99 Å, with Si and Ti outermost.", "method": "Plane-wave PAW DFT in VASP 6.6.1, with its usual datasets at 450 eV. rev-vdW-DF2 made the structures, from the proposals of the learned potential PET-MAD. RPBE, BEEF-vdW and r²SCAN+rVV10 are single points on those, with all lengths scaled to each one's own lattice. The face is an ideal one, in a small cell with no other defect, and energies are electronic unless they say otherwise. The slab is Ti40Si40, 10.6 Å thick with its lowest 24 atoms held, in a cell of 0.97 nm² by 24 Å. Its k-mesh is 2×2 shifted for structures and 3×4 shifted for energies, which are extrapolated from a Gaussian smearing of 0.2 eV, and have a dipole correction. The slab's runs have no spin, and each state was tested for a magnet from one start in rev-vdW-DF2. Against rev-vdW-DF2's, lengths are +1.0% in RPBE, +0.1% in BEEF-vdW, -0.2% in r²SCAN+rVV10. The guest is counted from solid Mg, and the atom that it replaces from solid Si, which needn't be in equilibrium with this compound.", "search": "One Si atom was replaced in each of 4 of its planes. At each site, PET-MAD relaxed 32 starts up to 1.5 Å off the site, and DFT the lowest one or two that stayed within 2.4 Å of it and left the other atoms on theirs. Any structure in which whole planes of the film had slid was set aside, even if lower, since these values are for the unfaulted film. The guest may be lower between the atoms, on top of the face, or where a neighbour has filled the site, none of which is sought here, and nor is any barrier.", "known_errors": ["Our check against measurements, mostly quoted ones, had only lone atoms in pure metals, with no halogen and only two on a lattice site. It added the interstitials' zero-point energies. For the deepest H's energy against the enthalpy of solution in the bulk, in 14 cases (H), rev-vdW-DF2 was off by a mean 0.11 eV (24% of their mean size), and by 21% in the changes between them, which met our mark. The first figure is 42% in RPBE, 52% in BEEF-vdW and 23% in r²SCAN+rVV10. For the face's state against the deepest, beside the enthalpy of segregation, in 15 cases (C, S, Si and H), rev-vdW-DF2 was off by a mean 0.29 eV (23% of their mean size), and by 56% in the changes between them, which missed our mark. The first figure is 25% in RPBE, 25% in BEEF-vdW and 30% in r²SCAN+rVV10. Those on a lattice site were off by 0.70 eV (50%) and 0.75 eV (79%), against measurements that we had marked beforehand as weak.", "In random samples, the differences between a case's states and tops moved by a mean 0.01 eV (1% of their mean size) and at most 0.10 eV, in 174 cases, with two more k-points each way in rev-vdW-DF2. Lone atoms' formation energies then moved by a mean 0.01 eV (1% of their mean size) and at most 0.14 eV, in 171 cases. The Bader charges' grid wasn't tested.", "Our DFT code, a second code with its own datasets, differed on the energies between states and tops by a mean 0.02 eV (1% of their mean size) and at most 0.14 eV, in 122 cases, and in r²SCAN+rVV10 by a mean 0.02 eV (1% of their mean size) and at most 0.15 eV, in 122 cases. It didn't repeat the formation energies.", "On lattice sites, a larger slab moved those differences in rev-vdW-DF2 by a mean 0.11 eV (13% of their mean size) and at most 0.53 eV, in 18 cases, and the formation energies by a mean 0.09 eV (5% of their mean size) and at most 0.59 eV, in 20 cases.", "Between the atoms, a larger slab moved those differences in rev-vdW-DF2 by a mean 0.08 eV (4% of their mean size) and at most 0.37 eV, in 9 cases, and the formation energies by a mean 0.05 eV (4% of their mean size) and at most 0.20 eV, in 9 cases.", "With three times the starts, on the same potential, 1 of 119 states and 1 of 15 tops were new or over 0.05 eV lower."], "sites": [{"site_under_the_outermost_atoms_Å": 0.0, "the_guest_lies": "in the site", "formation_energy_eV": {"rev-vdW-DF2": 1.97, "RPBE": 2.06, "BEEF-vdW": 2.02, "r²SCAN+rVV10": 2.22, "range": "0.25 eV, 12% of their mean size", "signs": "agree"}, "energy_over_that_at_5.0_Å_eV": {"rev-vdW-DF2": -0.68, "RPBE": -0.55, "BEEF-vdW": -0.65, "r²SCAN+rVV10": -0.57, "range": "0.13 eV, 21% of their mean size", "signs": "agree"}, "in_rev-vdW-DF2": {"move_off_the_site_Å": 0.73, "height_over_the_clean_face's_outermost_atoms_Å": 0.73, "nearest_neighbours_Å": {"Si": [2.66], "Ti": [2.87, 2.98, 2.99, 3.11]}, "bader_charge_e": 0.64, "largest_move_of_a_film_atom_Å": 0.14, "it_and_its_neighbours_Å": "Mg 0.00 0.00 0.73; Si 0.94 2.01 -0.73; Ti -2.39 -1.09 -0.44; Ti 0.66 -2.44 -0.85; Ti 2.73 0.06 -0.49; Ti -1.65 2.11 -0.87"}}, {"site_under_the_outermost_atoms_Å": 0.7, "the_guest_lies": "beside or over the vacancy, rather than in it", "formation_energy_eV": {"rev-vdW-DF2": 2.25, "RPBE": 2.36, "BEEF-vdW": 2.35, "r²SCAN+rVV10": 2.54, "range": "0.29 eV, 12% of their mean size", "signs": "agree"}, "energy_over_that_at_5.0_Å_eV": {"rev-vdW-DF2": -0.4, "RPBE": -0.25, "BEEF-vdW": -0.33, "r²SCAN+rVV10": -0.25, "range": "0.15 eV, 49% of their mean size", "signs": "agree"}, "in_rev-vdW-DF2": {"move_off_the_site_Å": 1.59, "height_over_the_clean_face's_outermost_atoms_Å": 0.91, "nearest_neighbours_Å": {"Si": [2.62], "Ti": [2.86, 2.94, 2.99, 3.14]}, "bader_charge_e": 0.83, "largest_move_of_a_film_atom_Å": 0.08, "it_and_its_neighbours_Å": "Mg 0.00 0.00 0.91; Si -2.42 0.46 0.01; Ti 1.56 -1.94 -0.49; Ti -0.80 2.47 -0.47; Ti 2.15 1.09 -0.84; Ti -1.64 -2.05 -0.81"}}, {"site_under_the_outermost_atoms_Å": 3.4, "the_guest_lies": "in the site", "formation_energy_eV": {"rev-vdW-DF2": 2.82, "RPBE": 2.78, "BEEF-vdW": 2.84, "r²SCAN+rVV10": 2.97, "range": "0.19 eV, 7% of their mean size", "signs": "agree"}, "energy_over_that_at_5.0_Å_eV": {"rev-vdW-DF2": 0.17, "RPBE": 0.17, "BEEF-vdW": 0.17, "r²SCAN+rVV10": 0.18, "range": "0.01 eV, 6% of their mean size", "signs": "agree"}, "in_rev-vdW-DF2": {"move_off_the_site_Å": 0.17, "height_over_the_clean_face's_outermost_atoms_Å": -3.3, "nearest_neighbours_Å": {"Si": [2.48, 2.5], "Ti": [2.62, 2.63, 2.66, 2.67, 2.67, 2.91, 2.93]}, "bader_charge_e": 1.11, "largest_move_of_a_film_atom_Å": 0.25, "it_and_its_neighbours_Å": "Mg 0.00 0.00 -3.30; Si -0.86 -2.19 -2.52; Si 1.58 -1.04 -4.94; Ti -0.59 2.44 -2.54; Ti -0.10 1.04 -5.72; Ti -0.02 -0.32 -0.66; Ti -2.65 -0.24 -3.08; Ti 2.51 0.92 -3.15; Ti 1.74 -2.23 -2.62; Ti -0.74 -2.16 -5.13"}}, {"site_under_the_outermost_atoms_Å": 5.0, "the_guest_lies": "in the site", "formation_energy_eV": {"rev-vdW-DF2": 2.65, "RPBE": 2.61, "BEEF-vdW": 2.67, "r²SCAN+rVV10": 2.79, "range": "0.18 eV, 7% of their mean size", "signs": "agree"}, "in_rev-vdW-DF2": {"move_off_the_site_Å": 0.17, "height_over_the_clean_face's_outermost_atoms_Å": -4.95, "nearest_neighbours_Å": {"Si": [2.49, 2.5], "Ti": [2.61, 2.65, 2.68, 2.68, 2.7, 2.9, 2.91]}, "bader_charge_e": 1.15, "largest_move_of_a_film_atom_Å": 0.22, "it_and_its_neighbours_Å": "Mg 0.00 0.00 -4.95; Si -0.09 -1.89 -3.33; Si 2.28 -0.63 -5.74; Ti -1.66 1.88 -5.67; Ti 1.74 1.99 -5.16; Ti -0.81 0.68 -2.49; Ti -2.24 -1.46 -5.11; Ti 0.28 -0.18 -7.62; Ti 0.77 -2.72 -5.61; Ti 2.16 -0.64 -3.11"}}], "run_times": ["rev-vdW-DF2 single points on a crystal at several volumes in VASP, 3 runs (2 to 8 atoms): 395 to 549 s each on 16 vCPUs (AMD EPYC, Intel Xeon).", "RPBE single points on a crystal at several volumes in VASP, 3 runs (2 to 8 atoms): 23 to 211 s each on 16 vCPUs (AMD EPYC, Intel Xeon).", "BEEF-vdW single points on a crystal at several volumes in VASP, 3 runs (2 to 8 atoms): 395 to 566 s each on 16 vCPUs (AMD EPYC, Intel Xeon).", "r²SCAN+rVV10 single points on a crystal at several volumes in VASP, 3 runs (2 to 8 atoms): 168 to 863 s each on 16 vCPUs (AMD EPYC).", "a search with the learned potential PET-MAD, 5 runs (80 atoms): 54 to 86 s each on 16 vCPUs (AMD EPYC).", "rev-vdW-DF2 relaxation of a slab in VASP, with the learned potential PET-MAD choosing the steps, 6 runs (80 atoms): 752 to 1,561 s each on 16 vCPUs (AMD EPYC, Intel Xeon).", "rev-vdW-DF2 single point on a slab in VASP, with Bader's charges by critic2, 5 runs (80 atoms): 1,523 to 4,116 s each on 16 vCPUs (AMD EPYC, Intel Xeon).", "RPBE, BEEF-vdW and r²SCAN+rVV10 single points on a slab in VASP, 5 runs (80 atoms): 4,343 to 7,554 s each on 16 vCPUs (AMD EPYC, Intel Xeon).", "rev-vdW-DF2 test for spin in VASP, 5 runs (80 atoms): 1,394 to 7,433 s each on 16 vCPUs (AMD EPYC, Intel Xeon)."]}